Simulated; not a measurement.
{"formula": "KVBrCl4", "space_group": "C2/m", "property": "magnetic ground state among collinear orders", "method": {"name": "r²SCAN+U+rVV10 (U = 1 eV on V)", "program": "dft", "known_error": "On oxides and halides with a U in our tests, it told rightly whether a magnet has a net moment or is an antiferromagnet in 158 of 184, missed measured ordered moments by 0.3 μB on average, and gave an order to 10 of 11 that really have none. Its competing phases and elements may have used any of our builds. Put on one zero, their energies agreed within 0.13 meV per atom in nine of ten, but about one magnetic run in fifty ended in another state."}, "notes": ["The moments are spins alone, and a site's is that within a sphere whose radius is about 0.4 of its atom's shortest bond.", "A label such as Cl2 counts that element's sites, in the structure's order.", "In our tests on five chlorides and bromides, the gap in r²SCAN with a U was up to 1.5 eV too narrow.", "A U can give moments to a compound with one d electron that really has none, as it does the metal SrVO₃, and VO₂, whose ions really pair."], "caution": "Some of these results are doubtful; see the notes after them.", "structure": {"cell": {"a": 12.837, "b": 7.088, "c": 9.495, "beta": 115.11}, "sites": [["K", "4i", 0.1363, 0, 0.3103], ["V", "4i", 0.2242, 0, 0.8073], ["Br", "4i", 0.3491, 0, 0.6602], ["Cl", "4i", 0.1133, 0, 0.9474], ["Cl", "4i", 0.3775, 0, 0.0186], ["Cl", "8j", 0.1345, 0.252, 0.6762]], "relaxed_in": "r²SCAN+U+rVV10 (U = 1 eV on V)", "starting_structure": "a calculated one from the Alexandria database"}, "values": {"magnetic_order": "ferromagnetic", "kind_of_order_is_decided_in_this_method": false, "net_moment_μB_per_formula_unit": 1.0, "magnetisation_T": 0.06, "site_moments_μB": {"V": 0.93, "Cl2": -0.06}, "list_of_orders": [{"order": "spins opposed in none of the V–V pairs at 4.93 Å, all at 6.22 Å and all at 6.45 Å", "energy_meV_per_magnetic_atom": -0.2}, {"order": "parallel spins", "energy_meV_per_magnetic_atom": 0}, {"order": "spins opposed in none of the V–V pairs at 4.93 Å, none at 6.22 Å and all at 6.45 Å", "energy_meV_per_magnetic_atom": 0.1}, {"order": "spins opposed in none of the V–V pairs at 4.93 Å, all at 6.22 Å and none at 6.45 Å", "energy_meV_per_magnetic_atom": 0.2}, {"order": "spins opposed in all of the V–V pairs at 4.93 Å, none at 6.22 Å and all at 6.45 Å", "energy_meV_per_magnetic_atom": 0.6}]}, "ground_state": {"method": "r²SCAN+U+rVV10", "program": "dft", "energy_above_hull_meV_per_atom": 85}, "notes_on_the_results": {"notes": ["By their coarse meshes of k-points, the list's energies can be several meV off.", "The lowest orders that were compared lie within 1 meV per magnetic atom of each other, so in this method the crystal would order only below about 10 K, if at all, unless other pairs of spins couple more strongly.", "The crystal's relaxation moved far from the starting structure.", "The magnetic order is undecided, since the lowest states are too close to rank with confidence. One of them has opposed spins and no net moment, and the values are for another.", "No state is clearly lower than this one, of those found from 18 collinear starts. The list's distances and energies, per V, are from rougher runs with fewer k-points, on the structure relaxed from parallel spins. With the full k-points, and relaxed only where that promised a gain, the best other state lies 0.2 meV per V lower. That is so slight that parallel spins are shown by convention. The gap depends on the order: in r²SCAN+U+rVV10 and on the same k-points, another state, with opposed spins and no net moment, has a gap that is 0.08 eV wider. In the rougher runs, an opposed order at +0.8 meV per V has a gap in r²SCAN+U+rVV10 that is 0.23 eV wider than parallel spins'. The list leaves out further states, from +0.2 up.", "The electrons with a U may settle in several states, and this is the lowest that a search found in this cell. A run that starts from free atoms' orbitals, with high parallel spins, ends instead in another insulating state. That lies 2 meV per atom above the lowest state that a search of the orbitals finds, with both on a starting guess that a learned potential had relaxed and DFT hadn't."]}}